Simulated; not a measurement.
{"formula": "Fe1.25In0.75O3", "space_group": "R-3c", "property": "random alloy", "of": {"alloy": "(Fe1-xInx)2O3", "x": 0.375}, "method": {"name": "r²SCAN+U (U = 2.5 eV on Fe) on a special quasirandom cell of 60 atoms, at 0 K and without the entropy of mixing; the gap is HSE06's without spin–orbit coupling, from that cell's highest filled level to its lowest empty one", "program": "The DFT code, and icet 4.0 for the arrangement", "known_error": "In our tests on 44 magnetic insulators of 3d metals, HSE06 missed the measured gap, mostly an edge of absorption, by 0.7 eV on average, and was usually too wide."}, "notes": ["The gap is that of one small arrangement, whose outermost levels may lie on a few atoms, so it can differ in a larger cell.", "r²SCAN+U can choose the wrong magnetic order for an end member, or give one to a crystal that really has none.", "The distances are means over each shared site's 6 nearest atoms.", "The formation energy is relative to Fe's fitted energy, tetragonal In and O₂'s fitted energy."], "structure": {"cell": {"a": 5.236, "c": 14.068}, "sites": [[{"Fe": 0.625, "In": 0.375}, "12c", 0, 0, 0.1434], ["O", "18e", 0.3018, 0, 0.25]], "relaxed_in": "r²SCAN+U", "starting_structure": "one between the relaxed Fe2O3 and In2O3, both begun in the structure of Fe2O3, which is a measured one from the Crystallography Open Database"}, "values": {"band_gap_eV": 3.44, "mixing_energy_meV_per_atom": 43.2, "interaction_parameter_eV_per_shared_site": 0.461, "formation_energy_eV_per_atom": -1.74, "net_spin_moment_μB_per_atom": null, "mean_sizes_of_spin_moments_in_atomic_spheres_μB": {"Fe": 3.92, "O": 0.08}, "density_g_per_cm3": 6.08, "volume_Å3_per_atom": 11.13, "volume_above_vegards_law_percent": 0.5, "mean_nearest_neighbour_distances_Å": {"Fe–O": 2.06, "In–O": 2.17}}, "ground_state": {"method": "r²SCAN+U", "program": "dft", "energy_above_hull_meV_per_atom": 51}, "notes_on_the_results": {"notes": ["Among measured and predicted phases the hull is of Fe2O3 (R-3c) and In2O3 (Ia-3), and lies 8 meV per atom below the end members in this structure, from which the mixing energy is taken.", "The cell's spins were started in the antiferromagnetic order that was found for Fe2O3. No other start was tried, so a lower state may exist, and a real alloy's spins may be disordered. The mixing energy is taken from each end member's own lowest state, which for In2O3 has no moments.", "The cell's net moment of 0.25 μB per atom doesn't count as a value, since it depends on how this one arrangement shares the atoms between the two directions of spin.", "The structure is the supercell's average, in Fe2O3's symmetry, and the atoms lie up to 0.18 Å from its sites. A learned potential took the relaxation's first steps, and DFT finished it."]}, "run_times": {"this_property": ["r²SCAN+U single point, 18 runs: from 4 s (10 atoms, 108 k-points, spin-polarised, light settings) to 15 s (10 atoms, 432 k-points, spin-polarised) on 4 vCPUs, summing to 2.4 min.", "r²SCAN+U relaxation (10 atoms, 108 k-points, spin-polarised, 5 steps): 8 s on 4 vCPUs (Intel Xeon 6975P-C).", "r²SCAN+U relaxation (10 atoms, 108 k-points, spin-polarised, 6 steps): 4 s on 16 vCPUs (AMD EPYC 9R45).", "r²SCAN+U single point with band energies, 3 runs (10 atoms, 432 k-points, spin-polarised): from 12 s (bands at 61 k-points) to 25 s (bands at 94 k-points) on 4 vCPUs, summing to 59 s.", "The learned potential PET-MAD, first guess at the structure, which DFT may not use (10 atoms): 13 s on 4 vCPUs (AMD EPYC).", "r²SCAN single point, 2 runs (10 atoms): 9 s (4×4×4 k-mesh, spin-polarised) and 10 s (7×7×7 k-mesh) on 4 vCPUs (Intel Xeon).", "r²SCAN relaxation (10 atoms, 4×4×4 k-mesh, 4 steps): 8 s on 4 vCPUs (Intel Xeon).", "r²SCAN single point with band energies, 3 runs (10 atoms, 7×7×7 k-mesh): from 11 s (bands at 19 k-points) to 15 s (bands at 61 k-points) on 4 vCPUs (Intel Xeon), summing to 38 s.", "The learned potential PET-OMat, relaxations of the shaken end members, with the choice of their supercell (60 atoms): 21 s on 4 vCPUs (AMD EPYC).", "icet and the learned potential PET-OMat, search for a special quasirandom structure, and its relaxation to start DFT from (60 atoms): 22 s on 4 vCPUs (AMD EPYC).", "r²SCAN+U relaxation (60 atoms, 3×3×3 k-mesh, spin-polarised, 5 steps): 4.2 min on 16 vCPUs (Intel Xeon).", "r²SCAN+U single point (60 atoms, 4×4×4 k-mesh, spin-polarised): 5.3 min on 16 vCPUs (Intel Xeon).", "r²SCAN+U single point with band energies, 3 runs (60 atoms, 4×4×4 k-mesh, spin-polarised): from 2.5 min (bands at 30 k-points) to 9.2 min (bands at 74 k-points) on 16 vCPUs, summing to 18 min.", "HSE06 single point with band energies (60 atoms, 8 k-points, bands at 4 k-points, spin-polarised): 1.8 min on 32 vCPUs (AMD EPYC).", "Together these used 8.8 vCPU-hours.", "Its runs, timed or not, include those on its pure end members."]}}